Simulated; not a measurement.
{"formula": "Mg2CoAuN", "space_group": "P4/mmm", "property": "electric field gradients and quadrupole couplings", "method": {"name": "r²SCAN", "program": "dft", "known_error": "In our tests on 74 crystals, none a known magnet or with a U, 83 quadrupole couplings lay typically 10% from the measured ones, but small ones can be far off, and in four salts with nearly degenerate d orbitals Fe's Mössbauer splittings were mostly 1.6 to 3 times too large."}, "notes": ["Spin–orbit coupling is left out, which can move the gradients at and beside Au. In our tests it moved some heavy elements' by next to nothing, and Bi's in Bi₂Se₃ by over half.", "The gradients are those of the magnetic state, whose order, uneven filling of the orbitals or slight distortion can give a site a gradient or an asymmetry that the structure's symmetry forbids.", "The remaining notes are on the crystal's structure and ground state.", "r²SCAN can give a metal moments that are too large, or that the real one lacks, and can choose the wrong order.", "r²SCAN puts the magnetic metals Cr, Fe and Co too low in energy beside many of their compounds, so this crystal's energy above the hull may be too high."], "caution": "Some of these results are doubtful; see the notes after them.", "values": {"sites": null}, "structure": {"cell": {"a": 4.315, "c": 3.667}, "sites": [["Mg", "2e", 0, 0.5, 0.5], ["Co", "1a", 0, 0, 0], ["Au", "1c", 0.5, 0.5, 0], ["N", "1b", 0, 0, 0.5]], "relaxed_in": "r²SCAN", "starting_structure": "a calculated one from the Alexandria database"}, "ground_state": {"method": "r²SCAN", "program": "dft", "energy_above_hull_meV_per_atom": 143, "magnetic_order": "antiferromagnetic"}, "notes_on_the_results": {"notes": ["The gradients are for atoms at rest. Vzz is the tensor's principal value of largest size, in 10²¹ V/m², and η its asymmetry. C_Q is the size of eQVzz/h, for ¹⁹⁷Au, which has spin 3/2 and Q = +547 mb (Stone, IAEA, INDC(NDS)-0833, 2021). None is given as a value, since a gradient at Au didn't settle.", "The gradient at Au didn't settle, since its Vzz of about +0.30 changes by 0.81 on a coarser mesh of k-points.", "Vzz at other sites: Mg −2.04, Co −5.44, N −0.82.", "At another element's site that isn't called unsure, a coarser mesh of k-points may change the gradient by up to a quarter, or by 0.04 × 10²¹ V/m² where it is small."]}, "run_times": {"this_property": ["r²SCAN single point with electric field gradients, 2 runs (10 atoms, spin-polarised, 800 eV cutoff): 83 s (1,408 k-points) and 2.2 min (2,904 k-points) on 16 vCPUs (Intel Xeon)."]}}